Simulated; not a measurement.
{"formula": "SiP2", "space_group": "Pa-3", "property": "dilute substitutional solute", "of": {"solute": "B", "on_the_site_of": "P"}, "method": {"name": "r²SCAN supercell, relaxed in a fixed cell and corrected for its strain", "program": "dft", "known_error": "In pure non-magnetic metals, plain r²SCAN missed 22 measured heats of solution by 0.13 eV on average and up to 0.5, 32 changes of volume by 0.6 Å³ and up to 3.8, with transition metals' the worst, and 18 bindings with a vacancy by 0.07 eV and up to 0.2, and all three heats at saturation were 0.3 to 0.7 eV too high; no compound was checked."}, "notes": ["One atom of B took the place of one of P in a supercell of 48 atoms that repeats every 9.9 Å, and the atoms were relaxed in the fixed cell.", "The remaining notes are on the crystal's structure and ground state.", "A real form can lie above another if it is made at high pressure or temperature. DFT can also misrank two forms, as r²SCAN puts rutile above anatase, and hcp Co above bcc."], "caution": "Some of these results are doubtful; see the notes after them.", "structure": {"cell": {"a": 5.725}, "sites": [["Si", "4a", 0, 0, 0], ["P", "8c", 0.3914, 0.3914, 0.3914]], "relaxed_in": "r²SCAN", "starting_structure": "a measured one from the Crystallography Open Database"}, "values": {"replaces": "P", "heat_of_solution_from_its_element_eV": 1.74, "chemical_potential_of_the_replaced_atom_for_that_heat_from_its_element_eV": -0.07, "heat_of_solution_at_saturation_eV": 2.64, "change_of_volume_Å3_per_solute_atom": -6.0, "strongest_binding_with_a_neighbouring_vacancy_that_is_not_rare_at_that_chemical_potential_eV": null}, "ground_state": {"method": "r²SCAN", "program": "dft", "energy_above_hull_meV_per_atom": 14, "magnetic_order": "none"}, "notes_on_the_results": {"notes": ["With a lone vacancy of Si, a check fails. It seems to shift the Fermi level of so small a supercell, which can make its energy far too high. So any figure below for the binding energy is only as calculated, and doesn't count as a value.", "Its heat of solution on P is 1.74 eV, counted from α-rhombohedral B (space group R-3m). That is for the growth of the host that favours the solute most, with a chemical potential, counted from the element at 0 K, of −0.07 eV for P, in equilibrium with solid SiP from the Materials Project. At saturation the heat on P is 2.64 eV, with chemical potentials, counted from the elements at 0 K, of −0.90 eV for B and −0.07 eV for P, in equilibrium with solid SiP from the Materials Project and solid BP from the Materials Project. The higher the heat at saturation, the less dissolves there. The other elements' sites weren't calculated, and may be cheaper.", "Relaxing moves the nearest atoms: 1 P by 0.15 Å inwards; 3 Si by 0.28 Å inwards. The B ends 0.07 Å off the site, and as nearest neighbours has 1 P at 1.93 Å and 3 Si at 2.14 Å. By the cell's stress and the host's bulk modulus, each atom of B would shrink the crystal by 6.0 Å³, or 38% of a mean atom's volume. For the fixed cell's strain, 0.01 eV has been taken off its energy there. This state has no moments, and no run started with one on the solute.", "Its binding energy with a vacancy of P at 2.15 Å is −0.62 eV, so they repel. There the B, which is on P, moves 0.36 Å away from the empty site. With other neighbours it is 0.10 eV for Si at 2.41 Å. Each is counted from the solute and the vacancy in cells of their own, with every cell corrected for its strain. A lone vacancy takes 1.62 eV on P and 2.92 eV on Si, in the growth for which the heat of solution is given. A kind that takes over 0.3 eV more than the cheapest is rare, and its binding doesn't count.", "With a vacancy of Si at 2.41 Å, a check fails. It seems to shift the Fermi level of so small a supercell, which can make its energy far too high. That bears only on the figures for a pair that doesn't count.", "No site between the atoms was calculated. Each cell was relaxed again after the B, or a lone vacancy's neighbour, had been pushed 0.3 Å off its place, so that no symmetry could hold it. That gained no more than 0.02 eV. A lower form may still have been missed. Zero-point motion and the entropy of vibrations are left out.", "The remaining notes are on the crystal's structure and ground state.", "The crystal lies 14 meV per atom above another structure of this formula, one from the Materials Project in space group Pbam, whose strongest bonds, judged by their lengths, form layers."]}, "run_times": {"this_property": ["Choice of a supercell: 2 s on 16 vCPUs (Intel Xeon).", "r²SCAN single point, 3 runs (12 atoms, 864 k-points): 12 to 13 s each on 4 vCPUs (AMD EPYC), summing to 37 s.", "r²SCAN single point, 5 runs (6×6×6 k-mesh): from 23 s to 1.7 min (both of those: 47 atoms) on 16 vCPUs (AMD EPYC), summing to 3.9 min.", "r²SCAN relaxation in a fixed cell, 15 runs (3×3×3 k-mesh): from 7 s to 30 s (both of those: 47 atoms, 5 steps) on 16 vCPUs, summing to 4.7 min.", "Together these used 2.3 vCPU-hours.", "Its runs, timed or not, include those on the perfect crystal, but not any shared ones behind its elements' energies and its competing phases."]}}